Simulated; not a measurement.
{"series": "A free film of monoclinic (P2₁/c) Hf0.5Zr0.5O2 with (110) faces, 8 layers of cations thick, at its crystal's own lattice, with n × (O replaced by NH) on each face of the cell", "what_changes": "the number n", "about": "These values are gathered from the members' own records, and the series may have further members that aren't given here. A pair of members is compared in the methods that have both. The methods disagree on it if two put it in opposite orders, each by more than any stated margin, and it's otherwise too close to tell if one is within that margin. Signs are counted likewise. A percentage is null where the mean size is within the margin. Agreement between methods doesn't show that they're right.", "quantities": [{"quantity": "the mean surface energy of its two faces, against free NH3 and H2O at 0 K, in J/m²", "methods_and_checks": ["Single points, in VASP unless another code is named, on r²SCAN+rVV10 structures that the learned potential PET-MAD searched, at 0 K with static nuclei. One-shot HSE06 is HSE06's energy and levels on r²SCAN+rVV10's orbitals, without self-consistency. It hasn't been checked against measurements. A search with twice the effort, from another seed, found a lower form, by over 0.02 J/m², in 3 of 34 films with an ending or moved ions that keep their phase. The largest gain was 0.09 J/m², or 8% of their mean surface energy. The records give the forms so found, but a film with no such start may have missed as much."], "members": [{"member": "n = 1", "r²SCAN+rVV10": 2.297, "r²SCAN": 2.082, "PBEsol": 1.905, "LDA": 2.087, "one-shot HSE06": 1.914, "HSE06": 1.91}, {"member": "n = 3", "r²SCAN+rVV10": 3.19, "r²SCAN": 3.01, "PBEsol": 2.725, "LDA": 2.916, "one-shot HSE06": 2.784, "HSE06": 2.781}], "agreement": {"margin": 0.02, "all methods": {"on_each_member's_sign": {"agree": 2, "disagree": 0}, "on_each_pair's_order": {"agree": 1, "disagree": 0}}, "r²SCAN against r²SCAN+rVV10": {"on_each_member's_sign": {"agree": 2, "disagree": 0}, "on_each_pair's_order": {"agree": 1, "disagree": 0}, "mean_difference": -0.198, "mean_absolute_difference_as_percent_of_the_mean_size": 7.2, "mean_absolute_difference_in_changes_between_members_as_percent_of_their_mean_size": 3.9}, "PBEsol against r²SCAN+rVV10": {"on_each_member's_sign": {"agree": 2, "disagree": 0}, "on_each_pair's_order": {"agree": 1, "disagree": 0}, "mean_difference": -0.428, "mean_absolute_difference_as_percent_of_the_mean_size": 15.6, "mean_absolute_difference_in_changes_between_members_as_percent_of_their_mean_size": 8.2}, "LDA against r²SCAN+rVV10": {"on_each_member's_sign": {"agree": 2, "disagree": 0}, "on_each_pair's_order": {"agree": 1, "disagree": 0}, "mean_difference": -0.242, "mean_absolute_difference_as_percent_of_the_mean_size": 8.8, "mean_absolute_difference_in_changes_between_members_as_percent_of_their_mean_size": 7.2}, "one-shot HSE06 against r²SCAN+rVV10": {"on_each_member's_sign": {"agree": 2, "disagree": 0}, "on_each_pair's_order": {"agree": 1, "disagree": 0}, "mean_difference": -0.395, "mean_absolute_difference_as_percent_of_the_mean_size": 14.4, "mean_absolute_difference_in_changes_between_members_as_percent_of_their_mean_size": 2.6}, "HSE06 against r²SCAN+rVV10": {"on_each_member's_sign": {"agree": 2, "disagree": 0}, "on_each_pair's_order": {"agree": 1, "disagree": 0}, "mean_difference": -0.398, "mean_absolute_difference_as_percent_of_the_mean_size": 14.5, "mean_absolute_difference_in_changes_between_members_as_percent_of_their_mean_size": 2.5}}}, {"quantity": "the film's energy over the compound's usual crystal, against free NH3 and H2O at 0 K, in meV per cation", "methods_and_checks": ["Single points, in VASP unless another code is named, on r²SCAN+rVV10 structures that the learned potential PET-MAD searched, at 0 K with static nuclei. One-shot HSE06 is HSE06's energy and levels on r²SCAN+rVV10's orbitals, without self-consistency. It hasn't been checked against measurements. A search with twice the effort, from another seed, found a lower form, by over 0.02 J/m², in 3 of 34 films with an ending or moved ions that keep their phase. The largest gain was 0.09 J/m², or 8% of their mean surface energy. The records give the forms so found, but a film with no such start may have missed as much."], "members": [{"member": "n = 1", "r²SCAN+rVV10": 684.9, "r²SCAN": 620.8, "PBEsol": 567.9, "LDA": 622.2, "one-shot HSE06": 570.4, "HSE06": 569.2}, {"member": "n = 3", "r²SCAN+rVV10": 951.2, "r²SCAN": 897.3, "PBEsol": 812.3, "LDA": 869.3, "one-shot HSE06": 829.8, "HSE06": 828.9}], "agreement": {"margin": 3.0, "all methods": {"on_each_member's_sign": {"agree": 2, "disagree": 0}, "on_each_pair's_order": {"agree": 1, "disagree": 0}}, "r²SCAN against r²SCAN+rVV10": {"on_each_member's_sign": {"agree": 2, "disagree": 0}, "on_each_pair's_order": {"agree": 1, "disagree": 0}, "mean_difference": -59.0, "mean_absolute_difference_as_percent_of_the_mean_size": 7.2, "mean_absolute_difference_in_changes_between_members_as_percent_of_their_mean_size": 3.8}, "PBEsol against r²SCAN+rVV10": {"on_each_member's_sign": {"agree": 2, "disagree": 0}, "on_each_pair's_order": {"agree": 1, "disagree": 0}, "mean_difference": -128.0, "mean_absolute_difference_as_percent_of_the_mean_size": 15.6, "mean_absolute_difference_in_changes_between_members_as_percent_of_their_mean_size": 8.2}, "LDA against r²SCAN+rVV10": {"on_each_member's_sign": {"agree": 2, "disagree": 0}, "on_each_pair's_order": {"agree": 1, "disagree": 0}, "mean_difference": -72.3, "mean_absolute_difference_as_percent_of_the_mean_size": 8.8, "mean_absolute_difference_in_changes_between_members_as_percent_of_their_mean_size": 7.2}, "one-shot HSE06 against r²SCAN+rVV10": {"on_each_member's_sign": {"agree": 2, "disagree": 0}, "on_each_pair's_order": {"agree": 1, "disagree": 0}, "mean_difference": -118.0, "mean_absolute_difference_as_percent_of_the_mean_size": 14.4, "mean_absolute_difference_in_changes_between_members_as_percent_of_their_mean_size": 2.6}, "HSE06 against r²SCAN+rVV10": {"on_each_member's_sign": {"agree": 2, "disagree": 0}, "on_each_pair's_order": {"agree": 1, "disagree": 0}, "mean_difference": -119.0, "mean_absolute_difference_as_percent_of_the_mean_size": 14.5, "mean_absolute_difference_in_changes_between_members_as_percent_of_their_mean_size": 2.5}}}, {"quantity": "the film's gap, in eV", "methods_and_checks": ["Single points, in VASP unless another code is named, on r²SCAN+rVV10 structures that the learned potential PET-MAD searched, at 0 K with static nuclei. One-shot HSE06 is HSE06's energy and levels on r²SCAN+rVV10's orbitals, without self-consistency. The crystals' ionisation energies in HSE06, one-shot or self-consistent, against 9 from photoemission on oxides and GaN: 7% off on average (our mark is 10%), and 3 are too large in size; the changes between them are 71% off (mark 50%), and 24 of 27 go the right way. This missed our marks. A search with twice the effort, from another seed, found a lower form, by over 0.02 J/m², in 3 of 34 films with an ending or moved ions that keep their phase. The largest gain was 0.09 J/m², or 8% of their mean surface energy. The records give the forms so found, but a film with no such start may have missed as much. With hydrogen on the faces, the levels depend on which of several nearly tied arrangements is lowest. In 33 of our first 94 watered films with several forms, those within 0.1 eV of each other differed by over 0.5 eV in the vacuum's step, and by up to 1.9 eV, or 30% of an ionisation energy. One-shot gaps are wider than self-consistent ones by 10% in TiO2, 32% in CeO2, and within 5% of them in our other compounds that had both."], "members": [{"member": "n = 1", "r²SCAN+rVV10": 3.87, "one-shot HSE06": 4.88, "HSE06": 4.76}, {"member": "n = 3", "r²SCAN+rVV10": 3.71, "one-shot HSE06": 4.55, "HSE06": 4.46}], "agreement": {"margin": 0.05, "all methods": {"on_each_member's_sign": {"agree": 2, "disagree": 0}, "on_each_pair's_order": {"agree": 1, "disagree": 0}}, "one-shot HSE06 against r²SCAN+rVV10": {"on_each_member's_sign": {"agree": 2, "disagree": 0}, "on_each_pair's_order": {"agree": 1, "disagree": 0}, "mean_difference": 0.925, "mean_absolute_difference_as_percent_of_the_mean_size": 24.4, "mean_absolute_difference_in_changes_between_members_as_percent_of_their_mean_size": 106.2}, "HSE06 against r²SCAN+rVV10": {"on_each_member's_sign": {"agree": 2, "disagree": 0}, "on_each_pair's_order": {"agree": 1, "disagree": 0}, "mean_difference": 0.82, "mean_absolute_difference_as_percent_of_the_mean_size": 21.6, "mean_absolute_difference_in_changes_between_members_as_percent_of_their_mean_size": 87.5}}}, {"quantity": "the crystal's ionisation energy through the film's faces, as their mean, in eV", "methods_and_checks": ["Single points, in VASP unless another code is named, on r²SCAN+rVV10 structures that the learned potential PET-MAD searched, at 0 K with static nuclei. One-shot HSE06 is HSE06's energy and levels on r²SCAN+rVV10's orbitals, without self-consistency. The crystals' ionisation energies in HSE06, one-shot or self-consistent, against 9 from photoemission on oxides and GaN: 7% off on average (our mark is 10%), and 3 are too large in size; the changes between them are 71% off (mark 50%), and 24 of 27 go the right way. This missed our marks. A search with twice the effort, from another seed, found a lower form, by over 0.02 J/m², in 3 of 34 films with an ending or moved ions that keep their phase. The largest gain was 0.09 J/m², or 8% of their mean surface energy. The records give the forms so found, but a film with no such start may have missed as much. With hydrogen on the faces, the levels depend on which of several nearly tied arrangements is lowest. In 33 of our first 94 watered films with several forms, those within 0.1 eV of each other differed by over 0.5 eV in the vacuum's step, and by up to 1.9 eV, or 30% of an ionisation energy. One-shot gaps are wider than self-consistent ones by 10% in TiO2, 32% in CeO2, and within 5% of them in our other compounds that had both."], "members": [{"member": "n = 1", "r²SCAN+rVV10": 5.86, "one-shot HSE06": 6.59, "HSE06": 6.51}, {"member": "n = 3", "r²SCAN+rVV10": 5.41, "one-shot HSE06": 6.14, "HSE06": 6.0}], "agreement": {"margin": 0.05, "all methods": {"on_each_member's_sign": {"agree": 2, "disagree": 0}, "on_each_pair's_order": {"agree": 1, "disagree": 0}}, "one-shot HSE06 against r²SCAN+rVV10": {"on_each_member's_sign": {"agree": 2, "disagree": 0}, "on_each_pair's_order": {"agree": 1, "disagree": 0}, "mean_difference": 0.73, "mean_absolute_difference_as_percent_of_the_mean_size": 13.0, "mean_absolute_difference_in_changes_between_members_as_percent_of_their_mean_size": 0.0}, "HSE06 against r²SCAN+rVV10": {"on_each_member's_sign": {"agree": 2, "disagree": 0}, "on_each_pair's_order": {"agree": 1, "disagree": 0}, "mean_difference": 0.62, "mean_absolute_difference_as_percent_of_the_mean_size": 11.0, "mean_absolute_difference_in_changes_between_members_as_percent_of_their_mean_size": 13.3}}}, {"quantity": "the energy of the change from the bare film, against free NH3 and H2O at 0 K, in eV for each (O replaced by NH)", "methods_and_checks": ["Single points, in VASP unless another code is named, on r²SCAN+rVV10 structures that the learned potential PET-MAD searched, at 0 K with static nuclei. One-shot HSE06 is HSE06's energy and levels on r²SCAN+rVV10's orbitals, without self-consistency. It hasn't been checked against measurements. A search with twice the effort, from another seed, found a lower form, by over 0.02 J/m², in 3 of 34 films with an ending or moved ions that keep their phase. The largest gain was 0.09 J/m², or 8% of their mean surface energy. The records give the forms so found, but a film with no such start may have missed as much."], "members": [{"member": "n = 1", "r²SCAN+rVV10": 1.174, "r²SCAN": 1.208, "PBEsol": 1.084, "LDA": 1.068, "one-shot HSE06": 1.122, "HSE06": 1.122}, {"member": "n = 3", "r²SCAN+rVV10": 1.102, "r²SCAN": 1.14, "PBEsol": 1.013, "LDA": 1.015, "one-shot HSE06": 1.066, "HSE06": 1.067}], "agreement": {"margin": 0.03, "all methods": {"on_each_member's_sign": {"agree": 2, "disagree": 0}, "on_each_pair's_order": {"agree": 1, "disagree": 0}}, "r²SCAN against r²SCAN+rVV10": {"on_each_member's_sign": {"agree": 2, "disagree": 0}, "on_each_pair's_order": {"agree": 1, "disagree": 0}, "mean_difference": 0.036, "mean_absolute_difference_as_percent_of_the_mean_size": 3.2, "mean_absolute_difference_in_changes_between_members_as_percent_of_their_mean_size": 5.6}, "PBEsol against r²SCAN+rVV10": {"on_each_member's_sign": {"agree": 2, "disagree": 0}, "on_each_pair's_order": {"agree": 1, "disagree": 0}, "mean_difference": -0.0895, "mean_absolute_difference_as_percent_of_the_mean_size": 7.9, "mean_absolute_difference_in_changes_between_members_as_percent_of_their_mean_size": 1.4}, "LDA against r²SCAN+rVV10": {"on_each_member's_sign": {"agree": 2, "disagree": 0}, "on_each_pair's_order": {"agree": 1, "disagree": 0}, "mean_difference": -0.0965, "mean_absolute_difference_as_percent_of_the_mean_size": 8.5, "mean_absolute_difference_in_changes_between_members_as_percent_of_their_mean_size": 26.4}, "one-shot HSE06 against r²SCAN+rVV10": {"on_each_member's_sign": {"agree": 2, "disagree": 0}, "on_each_pair's_order": {"agree": 1, "disagree": 0}, "mean_difference": -0.044, "mean_absolute_difference_as_percent_of_the_mean_size": 3.9, "mean_absolute_difference_in_changes_between_members_as_percent_of_their_mean_size": 22.2}, "HSE06 against r²SCAN+rVV10": {"on_each_member's_sign": {"agree": 2, "disagree": 0}, "on_each_pair's_order": {"agree": 1, "disagree": 0}, "mean_difference": -0.0435, "mean_absolute_difference_as_percent_of_the_mean_size": 3.8, "mean_absolute_difference_in_changes_between_members_as_percent_of_their_mean_size": 23.6}}}, {"quantity": "the mean surface stress, in N/m", "methods_and_checks": ["Single points, in VASP unless another code is named, on r²SCAN+rVV10 structures that the learned potential PET-MAD searched, at 0 K with static nuclei. One-shot HSE06 is HSE06's energy and levels on r²SCAN+rVV10's orbitals, without self-consistency. It hasn't been checked against measurements. A search with twice the effort, from another seed, found a lower form, by over 0.02 J/m², in 3 of 34 films with an ending or moved ions that keep their phase. The largest gain was 0.09 J/m², or 8% of their mean surface energy. The records give the forms so found, but a film with no such start may have missed as much."], "members": [{"member": "n = 1", "r²SCAN+rVV10": -0.83}, {"member": "n = 3", "r²SCAN+rVV10": -0.55}]}]}